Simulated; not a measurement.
{"material": "amorphous Hf₄₀Si₃₂Al₂₈ oxide", "family": "amorphous high-κ oxides", "design": {"base": "Hf", "second": "Al", "second_percent": 28, "third": "Si", "third_percent": 32, "fourth": null, "fourth_percent": 0, "nitrogen": 0}, "nominal_atomic_percent": {"Al": 9.79, "Hf": 13.99, "O": 65.03, "Si": 11.19}, "method": "One cell of this glass, which learned potentials quenched from the melt and DFT then relaxed. One cell's values scatter about the glass's. Springs kept the hot anions from pairing. So fast a quench leaves more disorder than a real glass has, and the composition may really crystallise or unmix. VASP then calculated the cells in r²SCAN+rVV10 at one k-point, without spin. A cell counts as relaxed if no force is over 0.15 eV/Å. A learned potential proposes how the ions follow a strain or a field, and directions in which it slides are pinned. That can leave one cell's modulus a fifth too high. The moduli are Voigt's averages, an upper bound. Neighbours are counted within 1.32 times the cation's usual distance to its three nearest anions, and their means are over the cations. The mean bond length averages each kind of bond's median. The formation energy is from the elements' crystals and molecules, whose runs had their own cutoff and k-meshes, with no correction. The electrons' responses are plain r²SCAN's. The spectrum is of independent electrons on a finer mesh, with the empty bands raised by HSE06's shift. Tauc's line is fitted where α is 30,000 to 200,000 per cm, and no gap is given where it ends well below the cells' lowest transitions. The index is at 633 nm, from ε∞ in a finite field, with that spectrum's dispersion.", "check_against_measurements": {"summary": "Against measurements on dense films and bulk glasses of oxides and oxynitrides, this method's mean error, and its root-mean-square error in a change, were: density 1% low and 5% (45 cases); Young's modulus 18% low and 21% (29 cases); index 1% high and 3% (34 cases); dielectric constant κ 3% low and 37% (76 cases); Tauc gap 13% low and 23% (31 cases, and 1 with no value). Over amorphous materials of all sorts, they were 1% high and 2% for 50 bond lengths, and 1% high and 13% for 53 coordination numbers. No formation energy or thermal conductivity was compared.", "properties": {"density": {"bar": "met", "least_change_taken_as_resolved": "12%"}, "Young's modulus": {"bar": "missed, with an error in a change of 21% (23% among films), against a bar of 11% and 64% for predicting no change", "least_change_taken_as_resolved": "26%"}, "refractive index": {"bar": "missed, with an error in a change of 4.1% among films, against a bar of 3.5% and 19% for predicting no change", "least_change_taken_as_resolved": "7%"}, "dielectric constant κ": {"bar": "missed, with an error in a change of 37% (45% among films), against a bar of 15% and 90% for predicting no change", "least_change_taken_as_resolved": "57%"}, "Tauc gap": {"bar": "missed, with an error in a change of 23%, against a bar of 9% and 39% for predicting no change", "least_change_taken_as_resolved": "26%"}, "mean bond length": {"bar": "missed, with an error in a change of 2.7% among films, against a bar of 2% and 22% for predicting no change", "least_change_taken_as_resolved": "4%"}, "mean coordination number": {"bar": "missed, with an error in a change of 13% (15% among films), against a bar of 10% and 69% for predicting no change", "least_change_taken_as_resolved": "17%"}}}, "atoms_in_the_cell": {"Al": 10, "Hf": 14, "O": 65, "Si": 11}, "density_g_per_cm3": 5.156, "youngs_modulus_gpa": 89.678, "mean_coordination": 4.914, "mean_bond_length_angstrom": 1.903, "formation_energy_ev_per_atom": -3.296, "bulk_modulus_gpa": 71.871, "shear_modulus_gpa": 34.704, "failures": [], "structure_from_the_learned_potential": {"cubic_cell_side_angstrom": 11.034, "positions_angstrom": {"Al": [[3.806, 6.059, 1.955], [3.157, 8.302, 6.055], [10.228, 6.122, 9.503], [7.087, 5.404, 2.626], [0.034, 1.91, 3.66], [9.017, 9.247, 6.016], [7.31, 5.85, 10.373], [9.525, 1.181, 0.84], [10.944, 9.927, 10.373], [8.014, 7.31, 7.81]], "Hf": [[2.04, 7.419, 8.62], [9.594, 4.177, 1.278], [8.426, 2.955, 9.055], [3.94, 0.617, 0.142], [4.87, 5.932, 4.71], [7.487, 1.198, 6.361], [10.823, 7.456, 2.263], [4.254, 0.046, 5.073], [1.626, 5.123, 3.791], [11.006, 6.847, 6.161], [11.03, 0.95, 6.617], [0.555, 3.81, 7.983], [1.493, 5.089, 0.472], [2.212, 8.734, 0.659]], "O": [[0.077, 0.699, 11.002], [10.87, 9.131, 5.605], [2.864, 10.438, 1.255], [7.501, 2.233, 4.682], [10.438, 5.876, 0.229], [1.128, 10.901, 7.77], [3.382, 7.911, 10.253], [1.336, 2.38, 9.186], [2.454, 9.634, 5.065], [11.016, 7.173, 8.292], [3.549, 0.362, 6.893], [0.391, 3.359, 0.356], [5.48, 10.182, 1.019], [5.717, 4.467, 5.705], [1.416, 2.962, 3.868], [7.237, 4.261, 9.713], [3.18, 6.43, 3.674], [10.126, 2.042, 2.226], [0.527, 0.382, 4.518], [8.958, 2.605, 11.01], [7.038, 5.936, 7.422], [0.002, 5.024, 2.402], [7.852, 5.431, 1.018], [1.638, 6.921, 1.396], [0.388, 6.74, 4.177], [3.616, 1.814, 4.596], [2.6, 4.616, 2.1], [6.587, 8.426, 2.444], [2.556, 1.988, 0.417], [7.951, 9.099, 4.655], [3.015, 4.368, 5.185], [6.031, 0.119, 5.864], [8.404, 4.579, 5.599], [1.349, 9.094, 9.808], [8.546, 6.83, 9.455], [0.37, 4.93, 6.332], [9.11, 7.455, 6.433], [0.735, 9.107, 3.074], [7.25, 3.1, 7.31], [7.028, 9.954, 10.024], [4.67, 7.633, 5.63], [1.936, 7.175, 6.551], [10.114, 2.305, 7.704], [5.843, 6.735, 10.282], [9.188, 0.035, 6.229], [1.263, 5.351, 9.427], [4.691, 9.97, 3.484], [3.703, 6.21, 8.564], [5.324, 5.367, 2.643], [3.639, 5.574, 0.161], [5.885, 1.225, 10.925], [6.962, 6.524, 4.08], [1.529, 2.418, 6.411], [3.316, 0.014, 9.468], [10.97, 8.886, 0.761], [8.172, 0.124, 1.0], [3.066, 9.044, 7.702], [8.946, 7.469, 2.786], [8.359, 4.116, 3.049], [9.859, 4.476, 8.859], [9.612, 10.162, 9.352], [10.012, 2.62, 4.849], [7.89, 9.168, 7.666], [4.083, 7.951, 1.724], [7.818, 0.835, 8.452]], "Si": [[6.757, 10.941, 0.259], [8.61, 3.379, 4.528], [8.1, 10.29, 8.87], [4.293, 6.537, 10.023], [7.063, 4.589, 6.561], [5.138, 9.095, 2.229], [1.12, 2.039, 10.728], [2.734, 10.634, 8.021], [7.631, 7.969, 3.594], [2.498, 2.828, 5.131], [0.895, 9.764, 4.509]]}}, "structure_relaxed_by_dft": {"cubic_cell_side_angstrom": 10.986, "positions_angstrom": {"Al": [[3.756, 6.043, 1.963], [3.167, 8.255, 6.045], [10.172, 6.114, 9.462], [7.049, 5.366, 2.632], [0.07, 1.887, 3.632], [8.974, 9.209, 5.973], [7.277, 5.845, 10.35], [9.483, 1.157, 0.841], [10.891, 9.88, 10.317], [7.941, 7.289, 7.772]], "Hf": [[2.029, 7.394, 8.601], [9.545, 4.149, 1.268], [8.395, 2.949, 9.014], [3.929, 0.667, 0.151], [4.816, 5.877, 4.699], [7.455, 1.178, 6.351], [10.757, 7.382, 2.21], [4.237, 0.044, 5.078], [1.588, 5.106, 3.81], [10.948, 6.83, 6.121], [0.002, 0.959, 6.572], [0.566, 3.82, 7.923], [1.513, 5.045, 0.462], [2.181, 8.728, 0.709]], "O": [[0.079, 0.691, 10.936], [10.827, 9.065, 5.532], [2.845, 10.449, 1.263], [7.481, 2.193, 4.662], [10.403, 5.87, 0.232], [1.095, 10.836, 7.743], [3.352, 7.887, 10.238], [1.322, 2.368, 9.112], [2.466, 9.583, 5.058], [10.962, 7.147, 8.251], [3.491, 0.404, 6.868], [0.359, 3.35, 0.323], [5.434, 10.145, 1.016], [5.716, 4.399, 5.633], [1.437, 2.949, 3.864], [7.214, 4.262, 9.684], [3.124, 6.427, 3.679], [10.098, 2.023, 2.214], [0.554, 0.359, 4.475], [8.909, 2.573, 10.962], [6.979, 5.909, 7.377], [0.0, 4.984, 2.394], [7.817, 5.412, 1.03], [1.635, 6.872, 1.369], [0.348, 6.717, 4.142], [3.655, 1.82, 4.564], [2.586, 4.593, 2.114], [6.534, 8.358, 2.424], [2.538, 2.046, 0.405], [7.901, 9.076, 4.619], [3.05, 4.364, 5.176], [5.997, 0.079, 5.914], [8.402, 4.542, 5.596], [1.344, 9.054, 9.776], [8.498, 6.816, 9.412], [0.414, 4.902, 6.227], [9.05, 7.424, 6.401], [0.832, 9.023, 3.014], [7.21, 3.077, 7.287], [6.969, 9.895, 9.981], [4.68, 7.594, 5.618], [1.922, 7.153, 6.523], [10.064, 2.312, 7.655], [5.828, 6.754, 10.267], [9.164, 0.024, 6.203], [1.275, 5.329, 9.363], [4.678, 9.937, 3.481], [3.713, 6.21, 8.521], [5.282, 5.356, 2.645], [3.634, 5.548, 0.166], [5.882, 1.238, 10.877], [6.94, 6.478, 4.084], [1.547, 2.411, 6.383], [3.282, 0.031, 9.448], [10.893, 8.855, 0.759], [8.14, 0.09, 1.007], [3.074, 9.013, 7.679], [8.896, 7.438, 2.764], [8.329, 4.085, 3.046], [9.82, 4.474, 8.811], [9.556, 10.087, 9.306], [9.998, 2.579, 4.832], [7.824, 9.134, 7.617], [4.027, 7.929, 1.735], [7.796, 0.835, 8.434]], "Si": [[6.721, 10.885, 0.265], [8.592, 3.343, 4.516], [8.046, 10.236, 8.833], [4.282, 6.534, 9.993], [7.033, 4.557, 6.526], [5.099, 9.06, 2.224], [1.103, 2.034, 10.656], [2.706, 10.595, 7.999], [7.583, 7.925, 3.58], [2.532, 2.823, 5.116], [0.926, 9.699, 4.455]]}}, "run_times": ["melt and quench on the learned potential PET-MAD-S 1.6 (with VASP's single points, to correct its pressure), 6 runs (100 to 103 atoms): 4,549 to 9,220 s each on 4 vCPUs (AMD EPYC, Intel Xeon).", "r²SCAN+rVV10 relaxation in VASP, 6 runs (100 to 103 atoms): 298 to 1,050 s each on 16 vCPUs (AMD EPYC).", "r²SCAN response to a field in VASP, 4 runs (100 to 103 atoms): 783 to 1,517 s each on 16 vCPUs (AMD EPYC, Intel Xeon).", "r²SCAN+rVV10 force constants in VASP, 4 runs (100 to 103 atoms): 601 to 991 s each on 16 vCPUs (AMD EPYC, Intel Xeon).", "r²SCAN+rVV10 elastic constants in VASP, with no result, 2 runs: 700 to 902 s each on 16 vCPUs (AMD EPYC).", "HSE06 levels in VASP, 4 runs (100 to 103 atoms): 121 to 211 s each on 16 vCPUs (AMD EPYC).", "r²SCAN optical spectrum in VASP, 4 runs (100 to 103 atoms): 431 to 1,053 s each on 16 vCPUs (AMD EPYC, Intel Xeon).", "r²SCAN+rVV10 elastic constants in VASP, 4 runs (100 to 103 atoms): 671 to 1,084 s each on 16 vCPUs (AMD EPYC, Intel Xeon)."]}